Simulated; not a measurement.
{"formula": "NaCoFeF6", "space_group": "P-31c", "property": "relaxed structure and formation energy", "method": {"name": "r²SCAN+U (U = 2.3 eV on Co and 2.5 eV on Fe)", "program": "dft", "known_error": "On oxides and halides with a U in our tests, it missed measured formation enthalpies by 0.03 eV per atom and volumes by 1% on average. Its competing phases and elements may have used any of our builds. Put on one zero, their energies agreed within 0.13 meV per atom in nine of ten, but about one magnetic run in fifty ended in another state."}, "notes": ["A learned potential took the relaxation's first steps, and DFT finished it. No distortion of lower symmetry was looked for, except any that an order of spins or orbitals brings, so the crystal may be unstable against one.", "The hull is built from a list of measured and predicted phases of these elements, in the same method. Most of those were relaxed by a learned potential and then loosely by DFT, which in a few left the potential's cell as it was.", "The energies of the metals with a U, and of O₂, F₂ and Cl₂, each have a shift that is fitted to measured formation enthalpies.", "In our tests on fluorides of Cr and Co, the method favoured the metal's higher valence by about 0.2 eV per metal atom, which bears on the energy above the hull.", "The formation energy is relative to bcc Na, Co's fitted energy, Fe's fitted energy and F₂'s fitted energy.", "Our list of phases has no other structure of this formula, so none was compared.", "In our tests on five chlorides and bromides, the gap in r²SCAN with a U was up to 1.5 eV too narrow. We have tested no fluoride, whose gap may be several eV too narrow.", "r²SCAN+U can choose the wrong magnetic order, or give one to a crystal that really has none."], "caution": "Some of these results are doubtful; see the notes after them.", "values": {"formation_energy_eV_per_atom": -2.632, "energy_above_hull_meV_per_atom": 17, "band_gap_eV": 2.39, "gap_is_direct": false, "least_direct_gap_eV": 2.42, "density_g_per_cm3": 3.63, "volume_Å3_per_atom": 12.79, "magnetic_order": "antiferromagnetic", "kind_of_order_is_decided_in_this_method": false, "net_moment_μB_per_formula_unit": 0.0, "dimensions_of_bonding": 3, "is_polar": false, "nearest_neighbours_Å": {"Fe–F": 1.95, "Co–F": 2.05, "Na–F": 2.31}, "neighbours": {"Na": "6 F at 2.31 Å [NaF₆ octahedron]", "Co": "6 F at 2.05 Å [CoF₆ octahedron, angles 78 to 96°]", "Fe": "6 F at 1.95 Å [FeF₆ octahedron, angles 83 to 94°]", "F": "1 Fe at 1.95 Å, 1 Co at 2.05 Å (Fe–F–Co 99°) and 1 Na at 2.31 Å"}, "shortest_distances_of_other_pairs_Å": {"Co–Fe": 3.04, "Na–Co": 3.87, "Na–Fe": 3.87}, "lowest_mixture_of_other_formulas": [{"formula": "NaFeF4", "space_group": "P2_1/c", "share_of_atoms": 0.667, "formation_energy_eV_per_atom": -2.792, "structure_is_from": "the Materials Project"}, {"formula": "CoF2", "space_group": "P4_2/mnm", "share_of_atoms": 0.333, "formation_energy_eV_per_atom": -2.363, "structure_is_from": "the Materials Project"}], "energy_above_that_mixture_meV_per_atom": 17}, "structure": {"cell": {"a": 5.273, "c": 9.562}, "sites": [["Na", "2b", 0, 0, 0], ["Co", "2c", "1/3", "2/3", 0.25], ["Fe", "2d", "2/3", "1/3", 0.25], ["F", "12i", 0.0144, 0.3647, 0.64]], "relaxed_in": "r²SCAN+U (U = 2.3 eV on Co and 2.5 eV on Fe)", "before_relaxation": {"source": "a calculated one from the Alexandria database", "space_group": "P-31c", "cell": {"a": 5.331, "c": 9.826}, "sites": [["Na", "2b", 0, 0, 0], ["Co", "2c", "1/3", "2/3", 0.25], ["Fe", "2d", "2/3", "1/3", 0.25], ["F", "12i", 0.0142, 0.3668, 0.6414]]}}, "notes_on_the_results": {"notes": ["Through its 6 F, Na shares corners with 6 Co and 6 Fe. Through its 6 F, Co shares edges with 3 Fe, and corners with 6 Na. Through its 6 F, Fe shares edges with 3 Co, and corners with 6 Na.", "The magnetic order is undecided, since the lowest states are too close to rank with confidence.", "Occupations of the d shells' natural orbitals, out of 1 for each spin, with U = 2.3 eV on Co and 2.5 eV on Fe: Co, majority 1.00 × 5 and minority 1.00 × 2, 0.09 × 2, 0.03; Fe, majority 0.99 × 5 and minority 0.21 × 2, 0.08 × 2, 0.07.", "The electrons with a U may settle in several states, and this is the lowest that a search found in this cell.", "The band gap is indirect, from M to Γ. The least direct gap lies at Γ."]}, "run_times": {"relaxation_and_ground_state": ["The learned potential PET-OMat, first guess at the structure, which DFT may not use (18 atoms): 9 s on 4 vCPUs (AMD EPYC).", "r²SCAN+U single point, 14 runs (18 atoms): from 6 s (48 k-points, spin-polarised, light settings) to 27 s (96 k-points, spin-polarised, light settings) on 4 vCPUs, summing to 4.5 min.", "r²SCAN+U single point, 12 runs (spin-polarised): from 11 s (36 atoms, 50 k-points, light settings) to 34 s (36 atoms, 48 k-points, light settings) on 16 vCPUs, summing to 3.2 min.", "r²SCAN+U search for the lowest filling of the orbitals, 2 runs (18 atoms, 12 k-points, spin-polarised, light settings): 12 to 47 s each on 4 vCPUs.", "r²SCAN+U relaxation, 3 runs (18 atoms, spin-polarised): from 9 s (48 k-points, 5 steps) to 34 s (196 k-points, 4 steps) on 16 vCPUs (Intel Xeon), summing to 54 s.", "r²SCAN+U single point with band energies, 2 runs (18 atoms, 196 k-points, spin-polarised): 17 s (bands at 9 k-points) and 27 s (bands at 52 k-points) on 16 vCPUs (Intel Xeon).", "Together these used 1.7 vCPU-hours."]}}